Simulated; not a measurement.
{"formula": "YCuGe3", "space_group": "P2/m", "property": "electric field gradients and quadrupole couplings", "method": {"name": "r²SCAN", "program": "dft", "known_error": "In our tests on 74 crystals, 83 quadrupole couplings of various elements lay typically 10% from the measured ones, and within 25% four times in five, though small ones can be far off."}, "notes": ["The gradients are for atoms at rest. Vzz is the tensor's principal value of largest size. A coupling is the size of eQVzz/h, for the isotope's tabulated quadrupole moment Q (Stone, IAEA, INDC(NDS)-0833, 2021). A site's number counts its element's sites in the structure's order."], "caution": "Some of these results are doubtful; see the notes after them.", "structure": {"cell": {"a": 4.291, "b": 4.091, "c": 10.863, "beta": 100.7}, "sites": [["Y", "2m", 0.1647, 0, 0.3392], ["Cu", "2n", 0.337, 0.5, 0.776], ["Ge", "2m", 0.4891, 0, 0.112], ["Ge", "2n", 0.0928, 0.5, 0.1148], ["Ge", "2n", 0.2807, 0.5, 0.5585]], "relaxed_in": "r²SCAN", "starting_structure": "a calculated one from the Alexandria database"}, "values": {"sites": {"Y": {"Vzz_1e21_V_per_m2": 1.49, "asymmetry": 0.25}, "Cu": {"Vzz_1e21_V_per_m2": 1.47, "asymmetry": 0.56, "Vzz_axis": "towards a neighbouring Ge", "isotope": "63Cu", "quadrupole_coupling_size_MHz": 7.81, "highest_NQR_line_MHz": 4.11}, "Ge1": {"Vzz_1e21_V_per_m2": -4.6, "asymmetry": 0.33, "isotope": "73Ge", "quadrupole_coupling_size_MHz": 21.8, "highest_NQR_line_MHz": 3.6}, "Ge2": {"Vzz_1e21_V_per_m2": -7.47, "asymmetry": 0.25, "isotope": "73Ge", "quadrupole_coupling_size_MHz": 35.4, "highest_NQR_line_MHz": 5.87}, "Ge3": {"Vzz_1e21_V_per_m2": 10.7, "asymmetry": 0.19, "isotope": "73Ge", "quadrupole_coupling_size_MHz": 50.7, "highest_NQR_line_MHz": 8.43}}}, "ground_state": {"method": "r²SCAN", "program": "dft", "energy_above_hull_meV_per_atom": 74, "magnetic_order": "none"}, "notes_on_the_results": {"notes": ["By Löwdin's projections, Cu's d orbitals hold 9.68 electrons, and dxy + dx²−y² − (dxz + dyz)/2 − dz² is +0.01, with z along the axis of Vzz. These counts move charge from anions to cations, so they compare only between sites with like neighbours, and to about 0.03 electron. A positive imbalance makes Vzz more positive, but uneven p orbitals, which aren't counted, often outweigh it.", "At Y, Ge1, Ge2 and Ge3, a coarser mesh of k-points may change the gradient by up to a quarter, or by 0.04 × 10²¹ V/m² where it is small."]}, "run_times": {"this_property": ["r²SCAN single point with electric field gradients, 2 runs (10 atoms): 17 s (968 k-points) and 34 s (2,160 k-points) on 16 vCPUs (AMD EPYC).", "r²SCAN single point (10 atoms, 480 k-points): 25 s on 16 vCPUs (Intel Xeon).", "Together these used 20 vCPU-minutes."]}}